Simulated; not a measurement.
{"formula": "Tb7MnBr12", "space_group": "R-3", "property": "relaxed structure and formation energy", "method": {"name": "r²SCAN+rVV10", "program": "our DFT code", "known_error": "On compounds with a large volume per atom in our tests, it missed measured formation enthalpies by 0.06 eV per atom and volumes by 1.7% on average. Its competing phases and elements may have used one too. Put on one zero, their energies agreed within 0.13 meV per atom in nine of ten, but about one magnetic run in fifty ended in another state."}, "notes": ["A learned potential took the relaxation's first steps, and DFT finished it. No distortion of lower symmetry was looked for, except any that an order of spins or orbitals brings, so the crystal may be unstable against one.", "The hull is built from a list of measured and predicted phases of these elements, in the same method. Most of those were relaxed by a learned potential and then loosely by DFT, which in a few left the potential's cell as it was.", "A label such as Tb1 counts that element's sites, in the structure's order.", "Our list of phases has no other structure of this formula, so none was compared.", "Tb is calculated as trivalent, with its 4f electrons held in the core, so their moment and levels are left out. Its PAW file is pslibrary's, regenerated with an added f projector that was set by agreement with VASP.", "Holding 4f in the core leaves false steps in formation energy from one lanthanide to the next. The energy above the hull mostly cancels these steps. A frozen 4f shell overstates the lanthanides' contraction. In our r²SCAN tests against measured cells, insulators' volumes were typically 2% too large with Pr or Nd and 1 to 2% too small with Dy to Tm, against 0.5% too large with Y, La or Lu.", "Its gap is called direct or indirect in the zone of the magnetic cell, which is twice as large as the crystal's primitive cell and folds its bands.", "Without a U, the gap in r²SCAN+rVV10 of a compound with moments on an open d shell can be several times too narrow.", "r²SCAN+rVV10 can choose the wrong magnetic order, or give one to a crystal that really has none."], "values": {"formation_energy_eV_per_atom": -1.738, "energy_above_hull_meV_per_atom": 23, "band_gap_eV": 0.38, "gap_is_direct": true, "least_direct_gap_eV": 0.38, "density_g_per_cm3": 5.74, "volume_Å3_per_atom": 30.74, "magnetic_order_without_4f_moments": "antiferromagnetic", "kind_of_order_is_decided_in_this_method": true, "net_moment_without_4f_moments_μB_per_formula_unit": 0.0, "dimensions_of_bonding": 3, "is_polar": false, "nearest_neighbours_Å": {"Tb–Mn": 2.64, "Tb–Br": 2.82}, "neighbours": {"Tb1": "6 Br at 2.82 Å [TbBr₆ octahedron]", "Tb2": "1 Mn at 2.64 Å, 5 Br at 2.90 to 3.00 Å and 4 Tb (2 at 3.70 and 2 at 3.77 Å)", "Mn": "6 Tb at 2.64 Å [octahedron]", "Br1": "3 Tb (1 at 2.90, 1 at 2.92 and 1 at 2.99 Å)", "Br2": "3 Tb (1 at 2.82, 1 at 2.98 and 1 at 3.00 Å)"}, "lowest_mixture_of_other_formulas": [{"formula": "Tb2Br3", "space_group": "C2/m", "share_of_atoms": 0.5, "formation_energy_eV_per_atom": -1.769, "structure_is_by_analogy": true}, {"formula": "TbBr2", "space_group": "P6_3/mmc", "share_of_atoms": 0.45, "formation_energy_eV_per_atom": -1.946, "structure_is_by_analogy": true}, {"formula": "Mn", "share_of_atoms": 0.05}], "energy_above_that_mixture_meV_per_atom": 23}, "structure": {"cell": {"a": 14.52, "c": 10.101}, "sites": [["Tb", "3a", 0, 0, 0], ["Tb", "18f", 0.0453, 0.1675, 0.3518], ["Mn", "3b", 0, 0, 0.5], ["Br", "18f", 0.0174, 0.5872, 0.1605], ["Br", "18f", 0.0493, 0.179, 0.8427]], "relaxed_in": "r²SCAN+rVV10", "before_relaxation": {"source": "a calculated one from the Materials Project", "space_group": "R-3", "cell": {"a": 14.651, "c": 10.264}, "sites": [["Tb", "3a", 0, 0, 0], ["Tb", "18f", 0.0437, 0.1636, 0.3588], ["Mn", "3b", 0, 0, 0.5], ["Br", "18f", 0.0205, 0.5874, 0.1587], ["Br", "18f", 0.0472, 0.1733, 0.8381]]}}, "notes_on_the_results": {"notes": ["Through its 6 Br, Tb1 shares edges with 6 Tb. Through its 5 Br, Tb2 shares edges with 2 Tb, and corners with 6 Tb (Tb–Br–Tb 78 to 174°). That count leaves out Mn.", "The formation energy is relative to hcp Tb (taken without spin, though weak 5d moments would lower that metal by about 20 meV per atom in r²SCAN with 4f frozen), antiferromagnetic δ-Mn (lower in r²SCAN+rVV10 than its usual form) and solid Br₂."]}, "run_times": {"relaxation_and_ground_state": ["The learned potential PET-OMat, first guess at the structure, which DFT may not use (20 atoms): 10 s on 4 vCPUs (AMD EPYC).", "Our DFT code, r²SCAN+rVV10 single point, 8 runs (spin-polarised): from 11 s (20 atoms, 28 k-points, light settings) to 52 s (40 atoms, 32 k-points) on 16 vCPUs (AMD EPYC), summing to 3.2 min.", "Our DFT code, r²SCAN+rVV10 single point (20 atoms, 28 k-points, light settings): 13 s on 4 vCPUs (AMD EPYC).", "Our DFT code, r²SCAN+rVV10 relaxation (20 atoms, 28 k-points, spin-polarised, 5 steps): 30 s on 16 vCPUs (AMD EPYC).", "Our DFT code, r²SCAN+rVV10 single point with band energies, 2 runs (40 atoms, 32 k-points, spin-polarised): 52 s (bands at 16 k-points) and 98 s (bands at 34 k-points) on 16 vCPUs (AMD EPYC).", "Together these used 1.7 vCPU-hours."]}}